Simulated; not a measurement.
{"formula": "Y4Mg5Ag", "space_group": "C2/m", "property": "plasma frequency and Fermi velocity", "method": {"name": "r²SCAN", "program": "The DFT code and BoltzTraP2 26.3.1", "known_error": "In our tests on 28 metals, its plasma frequencies missed the measured ones by 13% in the median and were mostly too high, most of all in the magnets Fe and FeSn, at 1.7 and 2.6 times the measured."}, "notes": ["BoltzTraP2 interpolated the bands from 1661 irreducible k-points. The sums over the Fermi surface are at 300 K, without spin–orbit coupling. The plasma frequency is Drude's, unscreened. All electrons are taken to have one mean free path λ, which isn't calculated. Correlations that make electrons heavier are left out."], "structure": {"cell": {"a": 15.661, "b": 5.206, "c": 6.592, "beta": 106.15}, "sites": [["Y", "4i", 0.1887, 0, 0.7935], ["Y", "4i", 0.405, 0, 0.6013], ["Mg", "2a", 0, 0, 0], ["Mg", "4i", 0.1976, 0, 0.2904], ["Mg", "4i", 0.3991, 0, 0.0753], ["Ag", "2c", 0, 0, 0.5]], "relaxed_in": "r²SCAN", "starting_structure": "a calculated one from the Alexandria database"}, "values": {"plasma_frequency_eV": 2.93, "rms_fermi_velocity_1e5_m_per_s": 3.44, "resistivity_times_mean_free_path_1e-16_ohm_m2": 22.2, "lowest_plasma_frequency_eV": 2.51, "highest_plasma_frequency_eV": 3.41, "resistivity_times_mean_free_path_along_best_axis_1e-16_ohm_m2": 18.1, "resistivity_times_mean_free_path_along_worst_axis_1e-16_ohm_m2": 26.4}, "ground_state": {"method": "r²SCAN", "program": "dft", "energy_above_hull_meV_per_atom": 48, "magnetic_order": "none"}, "notes_on_the_results": {"notes": ["The plasma frequency is 3.41 eV at 7° from the normal to the bc plane, 2.79 at 7° from c and 2.51 along b, with a root mean square of 2.93. On their own k-mesh, these sums have 0.72 states per eV and atom at the Fermi level.", "The resistivity times λ is 18.1 × 10⁻¹⁶ Ω m² at 15° from the normal to the bc plane, 23.9 at 15° from c and 26.4 along b, with a harmonic mean of 22.2."]}, "run_times": {"this_property": ["r²SCAN single point with band energies, 7 runs (10 atoms, 200 k-points): from 10 s (bands at 88 k-points) to 42 s (bands at 1,661 k-points) on 16 vCPUs (AMD EPYC), summing to 2.2 min.", "BoltzTraP2, band interpolation and Boltzmann transport, 4 runs (10 atoms): from 2 s (6 bands, 88 irreducible k-points) to 12 s (7 bands, 1,661 irreducible k-points) on 4 vCPUs (Intel Xeon), summing to 21 s.", "Together these used 36 vCPU-minutes."]}}